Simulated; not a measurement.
{"formula": "Ta12V", "space_group": "R-3m", "property": "electric field gradients and quadrupole couplings", "method": {"name": "r²SCAN", "program": "dft", "known_error": "In our tests on 74 crystals, 83 quadrupole couplings of various elements lay typically 10% from the measured ones, and within 25% four times in five, though small ones can be far off."}, "notes": ["The gradients are for atoms at rest. Vzz is the tensor's principal value of largest size. A coupling is the size of eQVzz/h, for the isotope's tabulated quadrupole moment Q (Stone, IAEA, INDC(NDS)-0833, 2021). A site's number counts its element's sites in the structure's order.", "Spin–orbit coupling is left out, which can move the gradients at and beside Ta. In our tests it moved some heavy elements' by next to nothing, and Bi's in Bi₂Se₃ by over half."], "caution": "Some of these results are doubtful; see the notes after them.", "structure": {"cell": {"a": 5.397, "c": 28.086}, "sites": [["Ta", "6c", 0, 0, 0.1672], ["Ta", "6c", 0, 0, 0.3519], ["Ta", "6c", 0, 0, 0.455], ["Ta", "18h", 0.1661, 0.8339, 0.7416], ["V", "3a", 0, 0, 0]], "relaxed_in": "r²SCAN", "starting_structure": "a calculated one from the Open Quantum Materials Database"}, "values": {"sites": {"Ta1": {"Vzz_1e21_V_per_m2": -9.15, "asymmetry": 0.0, "isotope": "181Ta", "quadrupole_coupling_size_MHz": 701, "highest_NQR_line_MHz": 150}, "Ta2": {"Vzz_1e21_V_per_m2": -0.79, "asymmetry": 0.0, "isotope": "181Ta", "quadrupole_coupling_size_MHz": 60.4, "highest_NQR_line_MHz": 12.9}, "Ta3": {"Vzz_1e21_V_per_m2": 38.5, "asymmetry": 0.0, "isotope": "181Ta", "quadrupole_coupling_size_MHz": 2951, "highest_NQR_line_MHz": 632}, "Ta4": {"Vzz_1e21_V_per_m2": 16.8, "asymmetry": 0.21, "isotope": "181Ta", "quadrupole_coupling_size_MHz": 1288, "highest_NQR_line_MHz": 275}, "V": {"Vzz_1e21_V_per_m2": 1.72, "asymmetry": 0.0, "Vzz_axis": "along c", "isotope": "51V", "quadrupole_coupling_size_MHz": 2.16, "highest_NQR_line_MHz": 0.462}}}, "ground_state": {"method": "r²SCAN", "program": "dft", "energy_above_hull_meV_per_atom": 101, "magnetic_order": "none"}, "notes_on_the_results": {"notes": ["By Löwdin's projections, V's d orbitals hold 3.97 electrons, and dxy + dx²−y² − (dxz + dyz)/2 − dz² is −0.29, with z along the axis of Vzz. These counts move charge from anions to cations, so they compare only between sites with like neighbours, and to about 0.03 electron. A positive imbalance makes Vzz more positive, but uneven p orbitals, which aren't counted, often outweigh it.", "At Ta1, Ta2, Ta3 and Ta4, a coarser mesh of k-points may change the gradient by up to a quarter, or by 0.04 × 10²¹ V/m² where it is small."]}, "run_times": {"this_property": ["r²SCAN single point with electric field gradients (13 atoms, 864 k-points): 16 s on 16 vCPUs (Intel Xeon).", "r²SCAN single point with electric field gradients (13 atoms, 400 k-points): 31 s on 4 vCPUs (Intel Xeon).", "r²SCAN single point (13 atoms, 400 k-points): 41 s on 4 vCPUs (Intel Xeon).", "Together these used 9.1 vCPU-minutes."]}}